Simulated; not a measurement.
{"formula": "Sr3Ca3TiS8", "space_group": "R-3m", "property": "refractive index and optical absorption", "method": {"name": "r²SCAN+rVV10 by independent particles, moved to HSE06's gap, without excitons, local fields, phonons or spin–orbit coupling", "program": "dft", "known_error": "In our tests on 54 crystals with direct gaps over 1.2 eV, it missed the refractive index measured below the gap by 3% on average, while Abbe numbers were about a quarter too high, and absorption near the edge was often only half the measured."}, "notes": ["The onsets share the error of HSE06's gap. In our tests on 150 semiconductors to which it gave 1 to 4 eV, HSE06 missed the measured gap by 0.3 eV on average, and was up to about 1 eV too narrow in ionic ones.", "The remaining notes are on the crystal's structure and ground state.", "The gap in r²SCAN+rVV10 is typically 20 to 30% too narrow, by our tests."], "values": {"refractive_index_at_long_wavelengths": 2.24, "electronic_permittivity": 5.02, "refractive_index_at_589_nm": 2.43, "birefringence_at_long_wavelengths": 0.002, "birefringence_at_589_nm": 0.001, "abbe_number": null, "onset_of_direct_absorption_at_1_per_μm_eV": 2.59, "onset_above_band_gap_eV": 0.03, "onset_of_direct_absorption_at_10_per_μm_eV": 2.84, "direct_absorption_at_589_nm_per_μm": 0, "efficiency_of_an_ideal_solar_cell_0.5_μm_thick_by_direct_absorption_percent": 10.8}, "structure": {"cell": {"a": 8.058, "c": 20.272}, "sites": [["Sr", "9d", 0.5, 0, 0.5], ["Ca", "9e", 0.5, 0, 0], ["Ti", "3a", 0, 0, 0], ["S", "6c", 0, 0, 0.2549], ["S", "18h", 0.1481, 0.8519, 0.0699]], "relaxed_in": "r²SCAN+rVV10", "starting_structure": "a calculated one from the Alexandria database"}, "ground_state": {"method": "r²SCAN+rVV10", "program": "dft", "energy_above_hull_meV_per_atom": 55, "magnetic_order": "none"}, "notes_on_the_results": {"notes": ["Every transition is moved up by 0.81 eV, which makes the least direct gap 2.56 eV, as in HSE06. That is also its band gap.", "The transition across r²SCAN+rVV10's least direct gap, at Γ, is weak: its Kane energy 2|p|²/m is 0.27 eV, as a mean over polarisations (0.23 across c and 0.36 along c). Several states lie at each end, and the Kane energy is summed over those at one end. The first transition at that point whose mean Kane energy is 1 eV or more lies 0.70 eV higher.", "The polarisations' onsets lie close together: their spread, from where one reaches 1 per μm to where all do, is 0.01 eV.", "Up to 10 eV, the mean ε₂, smoothed, has 5 peaks, of which the lowest in energy and the most prominent are 3.8 at 3.0 eV, 3.4 at 3.8 eV, 4.3 at 4.6 eV and 6.1 at 8.5 eV.", "The mean index rises by 0.2976 from 656 to 486 nm, for an Abbe number of 4.8, which doesn't count, since the crystal absorbs at or near those wavelengths.", "Sunlight (AM1.5G) offers 5.5 mA/cm² above the band gap of 2.56 eV, of which a film 500 nm thick on a mirror, with no reflection at its front, absorbs 5.2. With only the radiative loss of a perfect absorber with that gap, a film's efficiency would be 10.8%."]}, "run_times": {"this_property": ["HSE06 single point with band energies (15 atoms, 3×3×3 k-mesh, bands at 3 k-points): 23 s on 16 vCPUs (AMD EPYC).", "r²SCAN+rVV10 single point with independent-particle optics, 2 runs (15 atoms, 4×4×4 k-mesh): 49 s (1 k-point for the optics, 62 empty bands) and 18 min (105 empty bands) on 4 vCPUs (AMD EPYC).", "Together these used 83 vCPU-minutes."]}}